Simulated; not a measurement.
{"formula": "(NH4)2NaInF6", "space_group": "Fm-3m", "property": "effective masses", "method": {"name": "r²SCAN without spin–orbit coupling or phonons, as the bare bands' conductivity masses, averaged over each edge's carriers at 300 K", "program": "The DFT code and BoltzTraP2 26.3.1", "known_error": "We have no test on bands as narrow as its holes', whose masses depend strongly on the functional, and whose real carriers often hop as small polarons, while in our tests the electrons' masses of 12 semiconductors were 8% off HSE06's."}, "notes": ["The distance to the next band is the least at one k-point, among the states within 0.1 eV of the edge.", "The remaining notes are on the crystal's structure and ground state.", "The gap in r²SCAN is typically 20 to 30% too narrow, by our tests."], "caution": "Some of these results are doubtful; see the notes after them.", "values": {"electron_mass_mₑ": 0.57, "electron_density_of_states_mass_mₑ": 0.56, "effective_density_of_conduction_states_at_300_K_per_cm3": 1e+19, "conduction_bottom_at": "Γ", "distance_to_the_next_conduction_band_eV": 3.82, "hole_mass_mₑ": 8.8, "hole_density_of_states_mass_mₑ": 36, "effective_density_of_valence_states_at_300_K_per_cm3": 5.5e+21, "valence_top_at": "Γ", "distance_to_the_next_valence_band_eV": 0.0}, "structure": {"cell": {"a": 8.571}, "sites": [["Na", "4a", 0, 0, 0], ["In", "4b", 0.5, 0.5, 0.5], ["N", "8c", 0.25, 0.25, 0.25], ["H", "32f", 0.1812, 0.1812, 0.1812], ["F", "24e", 0.2569, 0, 0]], "relaxed_in": "r²SCAN", "starting_structure": "a calculated one from the Materials Project"}, "ground_state": {"method": "r²SCAN", "program": "dft", "energy_above_hull_meV_per_atom": 7, "magnetic_order": "none"}, "notes_on_the_results": {"notes": ["Three bands meet at the valence top.", "HSE06 puts the valence top at L, so the holes' masses may differ from these."]}, "run_times": {"this_property": ["r²SCAN single point with band energies, 2 runs (18 atoms, 4×4×4 k-mesh): 6 s (bands at 1 k-point) and 8 s (bands at 20 k-points) on 4 vCPUs (AMD EPYC).", "r²SCAN single point with band energies, 4 runs (18 atoms, 4×4×4 k-mesh): from 6 s (bands at 116 k-points) to 10 s (bands at 320 k-points) on 16 vCPUs (AMD EPYC), summing to 33 s.", "BoltzTraP2, band interpolation and Boltzmann transport (18 atoms, 12 bands, 309 irreducible k-points): 8 s on 4 vCPUs (AMD EPYC).", "Together these used 10 vCPU-minutes."]}}